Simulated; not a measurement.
{"formula": "LaMgSn6", "space_group": "P4/mmm", "property": "plasma frequency and Fermi velocity", "method": {"name": "r²SCAN", "program": "The DFT code and BoltzTraP2 26.3.1", "known_error": "In our tests on 28 metals, its plasma frequencies missed the measured ones by 13% in the median and were mostly too high, most of all in the magnets Fe and FeSn, at 1.7 and 2.6 times the measured."}, "notes": ["BoltzTraP2 interpolated the bands from 11368 irreducible k-points. The sums over the Fermi surface are at 300 K, without spin–orbit coupling. The plasma frequency is Drude's, unscreened. All electrons are taken to have one mean free path λ, which isn't calculated. Correlations that make electrons heavier are left out.", "The remaining notes are on the crystal's structure and ground state.", "r²SCAN puts grey tin, the reference for Sn, about 0.1 eV per atom too far below white tin, the metal (against the real difference in Mehl et al., arXiv:2010.07168). So a metal's formation energy can be about 0.1 eV too high for each Sn atom, as our fit to measured intermetallics also finds, with a wide scatter. That changes its energy above the hull only where elemental Sn is a competing phase."], "caution": "The crystal's structure or ground state is in some doubt; see the notes after the results.", "structure": {"cell": {"a": 4.722, "c": 9.531}, "sites": [["La", "1a", 0, 0, 0], ["Mg", "1b", 0, 0, 0.5], ["Sn", "1c", 0.5, 0.5, 0], ["Sn", "1d", 0.5, 0.5, 0.5], ["Sn", "4i", 0, 0.5, 0.264]], "relaxed_in": "r²SCAN", "starting_structure": "a calculated one from the Alexandria database"}, "values": {"plasma_frequency_eV": 5.72, "rms_fermi_velocity_1e5_m_per_s": 8.19, "resistivity_times_mean_free_path_1e-16_ohm_m2": 13.3, "lowest_plasma_frequency_eV": 5.55, "highest_plasma_frequency_eV": 6.06, "resistivity_times_mean_free_path_along_best_axis_1e-16_ohm_m2": 11.5, "resistivity_times_mean_free_path_along_worst_axis_1e-16_ohm_m2": 14.4}, "ground_state": {"method": "r²SCAN", "program": "dft", "energy_above_hull_meV_per_atom": 112, "magnetic_order": "none"}, "notes_on_the_results": {"notes": ["The plasma frequency is 5.55 eV in the ab plane and 6.06 along c, with a root mean square of 5.72. On their own k-mesh, these sums have 0.50 states per eV and atom at the Fermi level.", "The resistivity times λ is 14.4 × 10⁻¹⁶ Ω m² in the ab plane and 11.5 along c, with a harmonic mean of 13.3.", "The remaining notes are on the crystal's structure and ground state.", "Another structure of this formula, one from Alexandria in space group P4/mmm too but with its atoms arranged differently, lies 39 meV per atom below the crystal."]}, "run_times": {"this_property": ["r²SCAN single point with band energies, 2 runs (8 atoms, 196 k-points): 24 s (bands at 50 k-points) and 34 s (bands at 105 k-points) on 4 vCPUs (Intel Xeon).", "r²SCAN single point with band energies, 16 runs (8 atoms, 196 k-points): from 8 s (bands at 320 k-points) to 94 s (bands at 2,273 k-points) on 16 vCPUs, summing to 10 min.", "BoltzTraP2, band interpolation and Boltzmann transport, 5 runs (8 atoms, 6 bands): from 6 s (50 irreducible k-points) to 23 s (1,575 irreducible k-points) on 4 vCPUs (Intel Xeon), summing to 62 s.", "BoltzTraP2, band interpolation and Boltzmann transport, 2 runs (8 atoms, 6 bands): 96 s (4,200 irreducible k-points) and 13 min (11,368 irreducible k-points) on 32 vCPUs (AMD EPYC).", "Together these used 10 vCPU-hours."]}}